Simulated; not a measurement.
{"formula": "TiIrSi", "space_group": "Pnma", "property": "surface energy and work function", "of": {"face": "(2 1 0)", "termination": "Si, with Ti at 0.22 Å beneath it as cut"}, "method": {"name": "r²SCAN on a slab", "program": "dft", "known_error": "In our r²SCAN tests, work functions were 0.2 eV too low on average and up to 0.7 (37 faces of 16 crystals), and five elements' mean surface energies within 21% of measurement; compounds' are untested."}, "notes": ["The surface stress is rough: in our test on one face of a metal, it went from 0.8 to 1.9 N/m with the mesh and the thickness.", "The slab is bare and stoichiometric. A learned potential (PET-OMat) chose its cut and starting positions, from which r²SCAN relaxed it. A reconstruction may have been missed, and no other thickness was tried.", "The values leave out spin–orbit coupling."], "structure": {"cell": {"a": 6.259, "b": 3.85, "c": 7.2}, "sites": [["Ti", "4c", 0.0229, 0.25, 0.18], ["Ir", "4c", 0.156, 0.25, 0.5621], ["Si", "4c", 0.2726, 0.25, 0.8764]], "relaxed_in": "r²SCAN", "starting_structure": "a calculated one from the Materials Project", "slab": {"atoms": 60, "thickness_A": 12.1, "surface_cell": {"a": 7.2, "b": 9.92, "gamma": 90.0}}}, "values": {"surface_energy_J_per_m2": 2.23, "work_function_eV": 4.65, "tensile_surface_stress_averaged_over_directions_N_per_m": 2.4, "outer_atoms_move_out_from_slab_middle_A": {"Si": 0.01}}, "ground_state": {"method": "r²SCAN", "program": "dft", "energy_above_hull_meV_per_atom": 0, "magnetic_order": "none"}, "notes_on_the_results": {"notes": ["The cut breaks 16.8 Ti–Ir (2.88 to 2.91 Å), 11.2 Ir–Si (2.39 to 2.44 Å), 11.2 Ti–Si (2.70 to 2.71 Å), 8.4 Ti–Ti (3.24 to 3.29 Å) and 2.8 Ir–Ir (2.88 Å) bonds per nm², for the two new faces together."]}, "run_times": {"this_property": ["The learned potential PET-OMat, first guess at the structure, which DFT may not use (12 atoms): 14 s on 4 vCPUs (Intel Xeon).", "The learned potential PET-OMat, screening and relaxations of candidate slabs, 3 runs (at most 112 atoms): from 36 s (1 face) to 2.2 min (13 faces) on 16 vCPUs (Intel Xeon), summing to 3.5 min.", "r²SCAN relaxation in a fixed cell, 3 runs (cell with vacuum): from 41 s (24 atoms, 60 k-points, 6 steps) to 78 s (60 atoms, 24 k-points, 6 steps) on 16 vCPUs (AMD EPYC), summing to 3.0 min.", "r²SCAN single point, 4 runs: from 20 s (12 atoms, 1,350 k-points) to 52 s (60 atoms, 48 k-points, cell with vacuum) on 16 vCPUs (AMD EPYC), summing to 2.6 min.", "r²SCAN single point, 2 runs (12 atoms): 77 s (1,320 k-points) and 2.6 min (1,296 k-points) on 4 vCPUs.", "Together these used 2.7 vCPU-hours.", "These runs were for 3 cuts of its faces together."]}}